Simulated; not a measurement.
{"formula": "Ba2TaMoO6", "space_group": "Fm-3m", "property": "electric field gradients and quadrupole couplings", "method": {"name": "r²SCAN+U (U = 2.7 eV on Mo)", "program": "dft", "known_error": "In our tests on 74 crystals, none a known magnet or with a U, 83 quadrupole couplings lay typically 10% from the measured ones, but small ones can be far off, and in four salts with nearly degenerate d orbitals Fe's Mössbauer splittings were mostly 1.6 to 3 times too large."}, "notes": ["The gradients are for atoms at rest. Vzz is the tensor's principal value of largest size. A coupling is the size of eQVzz/h, for the isotope's tabulated quadrupole moment Q (Stone, IAEA, INDC(NDS)-0833, 2021).", "Spin–orbit coupling is left out, which can move the gradients at and beside Ta. In our tests it moved some heavy elements' by next to nothing, and Bi's in Bi₂Se₃ by over half.", "The gradients are those of the magnetic state, whose order, uneven filling of the orbitals or slight distortion can give a site a gradient or an asymmetry that the structure's symmetry forbids. Where it makes a site's atoms differ, the largest is given. An NQR line leaves out the hyperfine field of that order, which would split it.", "The remaining notes are on the crystal's structure and ground state.", "The gap in r²SCAN+U may be too narrow, but a U on Mo or W can also open a gap in a crystal that is really a metal.", "r²SCAN+U can choose the wrong magnetic order, or give one to a crystal that really has none."], "caution": "The crystal's structure or ground state is in some doubt; see the notes after the results.", "values": {"sites": {"Ba": {"Vzz_1e21_V_per_m2": -0.018, "asymmetry": 0.0, "isotope": "137Ba", "quadrupole_coupling_size_MHz": 0.104, "highest_NQR_line_MHz": 0.052}, "Ta": {"Vzz_1e21_V_per_m2": -0.14, "asymmetry": 0.0, "isotope": "181Ta", "quadrupole_coupling_size_MHz": 10.7, "highest_NQR_line_MHz": 2.3}, "Mo": {"Vzz_1e21_V_per_m2": -0.11, "asymmetry": 0.0, "isotope": "95Mo", "quadrupole_coupling_size_MHz": 0.058, "highest_NQR_line_MHz": 0.018}, "O": {"Vzz_1e21_V_per_m2": 3.3, "asymmetry": 0.06, "Vzz_axis": "along ⟨100⟩ (along its bonds to Mo and Ta)", "isotope": "17O", "quadrupole_coupling_size_MHz": 2.04, "highest_NQR_line_MHz": 0.612}}}, "structure": {"cell": {"a": 8.233}, "sites": [["Ba", "8c", 0.25, 0.25, 0.25], ["Ta", "4a", 0, 0, 0], ["Mo", "4b", 0.5, 0.5, 0.5], ["O", "24e", 0.242, 0, 0]], "relaxed_in": "r²SCAN+U (U = 2.7 eV on Mo)", "starting_structure": "a calculated one from the Alexandria database"}, "ground_state": {"method": "r²SCAN+U", "program": "dft", "energy_above_hull_meV_per_atom": 0, "magnetic_order": "antiferromagnetic"}, "notes_on_the_results": {"notes": ["Among the atoms of O, Vzz lies along 3 different directions.", "By Löwdin's projections, O's p orbital along the axis of Vzz holds 1.61 electrons, and the two across it 1.69 each on average. These counts move charge from anions to cations, so they compare only between sites with like neighbours, and to about 0.03 electron. In our tests an imbalance of under 0.2 electron followed the gradient poorly.", "The remaining notes are on the crystal's structure and ground state.", "The lowest calculated mixture of competing phases rests on the fitted energy of Mo, with which that metal's compounds are usually off by 0.1 eV for each of its atoms, and seldom by over 0.3. Alloys and other metal-rich compounds of Mo are left out in r²SCAN+U, and one of them might lower the mixture."]}, "run_times": {"this_property": ["r²SCAN+U single point with electric field gradients (20 atoms, 150 k-points, spin-polarised): 25 s on 16 vCPUs (AMD EPYC).", "r²SCAN+U single point (20 atoms, 150 k-points, spin-polarised): 17 s on 16 vCPUs (AMD EPYC).", "Together these used 11 vCPU-minutes."]}}